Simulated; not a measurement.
{"formula": "Mg16InAl12", "space_group": "Cm", "property": "relaxed structure and formation energy", "method": {"name": "r²SCAN", "program": "dft", "known_error": "On alloys and other crystals with few anions or none in our tests, it missed measured formation enthalpies by 0.05 eV per atom and volumes by 1.5% on average. Its competing phases and elements may have used any of our builds. Put on one zero, their energies agreed within 0.13 meV per atom in nine of ten, but about one magnetic run in fifty ended in another state."}, "notes": ["A learned potential took the relaxation's first steps, and DFT finished it. No distortion of lower symmetry was looked for, except any that an order of spins or orbitals brings, so the crystal may be unstable against one.", "The hull is built from a list of measured and predicted phases of these elements, in the same method. Most of those were relaxed by a learned potential and then loosely by DFT, which in a few left the potential's cell as it was.", "The states at the Fermi level are averaged over about 0.1 eV.", "A label such as Mg1 counts that element's sites, in the structure's order.", "The formation energy is relative to hcp Mg, tetragonal In and fcc Al.", "The relaxed crystal is itself among the listed phases, one from the Materials Project."], "caution": "Some of these results are doubtful; see the notes after them.", "structure": {"cell": {"a": 10.484, "b": 14.712, "c": 9.039, "beta": 124.55}, "sites": [["Mg", "2a", 0, 0, 0], ["Mg", "2a", 0.0007, 0, 0.3442], ["Mg", "2a", 0.3133, 0, 0.0548], ["Mg", "2a", 0.3425, 0, 0.68], ["Mg", "4b", 0.0151, 0.3044, 0.6612], ["Mg", "4b", 0.0389, 0.3588, 0.3439], ["Mg", "4b", 0.1993, 0.2007, 0.0272], ["Mg", "4b", 0.3287, 0.3251, 0.3506], ["Mg", "4b", 0.3446, 0.3407, 0.7433], ["Mg", "4b", 0.4436, 0.1564, 0.9454], ["In", "2a", 0.6142, 0, 0.6424], ["Al", "2a", 0.6334, 0, 0.1675], ["Al", "2a", 0.8199, 0, 0.5269], ["Al", "4b", 0.0932, 0.0934, 0.7111], ["Al", "4b", 0.183, 0.1846, 0.528], ["Al", "4b", 0.2288, 0.4059, 0.9866], ["Al", "4b", 0.2699, 0.0916, 0.3371], ["Al", "4b", 0.4959, 0.3156, 0.157]], "relaxed_in": "r²SCAN", "before_relaxation": {"source": "a calculated one from the Alexandria database", "space_group": "Cm", "cell": {"a": 10.556, "b": 14.902, "c": 9.093, "beta": 124.84}, "sites": [["Mg", "2a", 0, 0, 0], ["Mg", "2a", 0.001, 0, 0.345], ["Mg", "2a", 0.3146, 0, 0.058], ["Mg", "2a", 0.3438, 0, 0.683], ["Mg", "4b", 0.0169, 0.3029, 0.6623], ["Mg", "4b", 0.0394, 0.358, 0.3437], ["Mg", "4b", 0.2008, 0.2008, 0.0286], ["Mg", "4b", 0.3293, 0.3266, 0.3491], ["Mg", "4b", 0.3458, 0.341, 0.7448], ["Mg", "4b", 0.4436, 0.1564, 0.945], ["In", "2a", 0.6109, 0, 0.6382], ["Al", "2a", 0.6334, 0, 0.1669], ["Al", "2a", 0.8219, 0, 0.5277], ["Al", "4b", 0.0947, 0.093, 0.7121], ["Al", "4b", 0.1835, 0.1845, 0.5286], ["Al", "4b", 0.2289, 0.4062, 0.9864], ["Al", "4b", 0.2709, 0.0911, 0.3388], ["Al", "4b", 0.4965, 0.3156, 0.1572]]}}, "values": {"formation_energy_eV_per_atom": -0.017, "energy_above_hull_meV_per_atom": 13, "cohesive_energy_eV_per_atom": 2.53, "band_gap_eV": 0.0, "states_at_fermi_level_per_eV_per_atom": 0.33, "unenhanced_sommerfeld_coefficient_mJ_per_K2_per_mol_of_atoms": 0.78, "density_g_per_cm3": 2.39, "volume_Å3_per_atom": 19.8, "magnetic_order": "none", "dimensions_of_bonding": 3, "is_polar": true, "nearest_neighbours_Å": {"Al–Al": 2.66, "Mg–Al": 2.86, "In–Al": 2.88, "Mg–Mg": 3.02}, "neighbours": {"Mg1": "6 Mg (4 at 3.03 to 3.11 and 2 at 3.54 Å), 6 Al (2 at 3.05, 2 at 3.07 and 2 at 3.10 Å) and 1 In at 3.46 Å", "Mg2": "4 Mg (1 at 3.11, 1 at 3.12 and 2 at 3.16 Å) and 12 Al at 3.14 to 3.23 Å", "Mg3 and Mg10": "5 Al at 2.87 to 3.19 Å and 8 Mg (7 at 3.03 to 3.15 and 1 at 3.57 to 3.61 Å)", "Mg4": "6 Mg at 3.05 to 3.57 Å, 6 Al (2 at 3.05, 2 at 3.07 and 2 at 3.10 Å) and 1 In at 3.05 Å", "Mg5, Mg6 and Mg9": "5 Al at 2.86 to 3.20 Å, 7 Mg at 3.02 to 3.51 Å and 1 In at 3.10 to 3.13 Å", "Mg7": "5 Al at 2.88 to 3.12 Å and 8 Mg at 3.04 to 3.54 Å", "Mg8": "7 Mg at 3.02 to 3.61 Å and 9 Al at 3.06 to 3.55 Å", "In": "5 Al (1 at 2.88, 2 at 2.97 and 2 at 3.34 Å) and 8 Mg at 3.05 to 3.46 Å", "Al1, Al3 and Al7": "3 Al at 2.66 to 2.76 Å and 8 Mg at 2.87 to 3.23 Å", "Al2 and Al5": "3 Al at 2.66 to 2.77 Å, 1 In at 2.88 to 2.97 Å and 7 Mg at 2.90 to 3.20 Å", "Al4": "3 Al (1 at 2.68, 1 at 2.73 and 1 at 2.76 Å) and 9 Mg at 2.86 to 3.46 Å [distorted icosahedron]", "Al6": "3 Al (1 at 2.70 and 2 at 2.73 Å), 8 Mg at 2.88 to 3.48 Å and 1 In at 3.34 Å [distorted icosahedron]"}, "lowest_mixture_of_other_formulas": [{"formula": "Mg3Al2", "space_group": "P4_132", "share_of_atoms": 0.603, "formation_energy_eV_per_atom": -0.018, "structure_is_from": "OQMD"}, {"formula": "MgAl2", "space_group": "P6_3/mmc", "share_of_atoms": 0.259, "formation_energy_eV_per_atom": -0.012, "structure_is_from": "the Materials Project"}, {"formula": "Mg3In", "space_group": "Pm-3m", "share_of_atoms": 0.138, "formation_energy_eV_per_atom": -0.111, "structure_is_from": "the Materials Project"}], "energy_above_that_mixture_meV_per_atom": 13}, "notes_on_the_results": {"notes": ["Learned potentials relaxed some other structures of this formula and put them higher, and DFT didn't calculate them, so one may still be lower. The nearest is in space group I-43m, and is estimated to lie about 15 meV per atom higher.", "No moments survive from a start with parallel spins."]}, "run_times": {"relaxation_and_ground_state": ["The learned potential PET-MAD, first guess at the structure, which DFT may not use (29 atoms): 15 s on 4 vCPUs (AMD EPYC).", "r²SCAN single point, 4 runs (29 atoms): from 17 s (60 k-points, light settings) to 32 s (180 k-points) on 16 vCPUs (AMD EPYC), summing to 99 s.", "r²SCAN relaxation, 2 runs (29 atoms, 5 steps): 38 s (72 k-points) and 74 s (180 k-points) on 16 vCPUs (AMD EPYC).", "r²SCAN single point with band energies (29 atoms, 90 k-points, bands at 149 k-points): 54 s on 16 vCPUs (AMD EPYC).", "Together these used 72 vCPU-minutes."]}}